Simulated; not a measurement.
{"formula": "ZrCo6Ga5", "space_group": "Cmmm", "property": "altermagnetism and spin splitting", "method": {"name": "r²SCAN", "program": "dft", "known_error": "Its classing of a given order agreed with a second analysis for all 137 antiferromagnets in our tests, so it is as sure as the calculated order and structure."}, "notes": ["The remaining notes are on the crystal's structure and ground state.", "r²SCAN puts the magnetic metals Cr, Fe and Co too low in energy beside many of their compounds, so one that has been made can seem unstable, most of all where that element is among its competing phases.", "r²SCAN can give a metal moments that are too large, or that the real one lacks, and can choose the wrong order."], "structure": {"cell": {"a": 4.163, "b": 12.505, "c": 5.737}, "sites": [["Zr", "2a", 0, 0, 0], ["Co", "4l", 0, 0.5, 0.2665], ["Co", "8n", 0, 0.1711, 0.2571], ["Ga", "2d", 0, 0, 0.5], ["Ga", "4i", 0, 0.334, 0], ["Ga", "4j", 0, 0.3344, 0.5]], "relaxed_in": "r²SCAN", "starting_structure": "a calculated one from the Alexandria database"}, "values": {"is_altermagnet": false, "largest_spin_moment_within_a_sphere_μB": 0.93}, "ground_state": {"method": "r²SCAN", "program": "dft", "energy_above_hull_meV_per_atom": 37, "magnetic_order": "antiferromagnetic"}, "notes_on_the_results": {"notes": ["In the calculated order, spins are opposed in all of the Co1–Co1 pairs at 2.68 Å and in all of the Co2–Co2 pairs at 2.79 Å. An element's sites are numbered as they come in the structure. The real crystal's pattern can be another.", "It isn't an altermagnet, since an inversion takes one spin's atoms to the other's, which makes the two spins' bands the same at every k-point. None of the orders that were searched is one."]}}